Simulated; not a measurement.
{"formula": "Zn2MnTe3", "space_group": "Cc", "property": "altermagnetism and spin splitting", "method": {"name": "r²SCAN+rVV10", "program": "dft", "known_error": "Its classing of a given order agreed with a second analysis for all 137 antiferromagnets in our tests, so it is as sure as the calculated order and structure."}, "notes": ["These values belong to the calculated collinear order, which may well not be the real one, and another order would have others.", "The values leave out spin–orbit coupling.", "The remaining notes are on the crystal's structure and ground state.", "Without a U, the gap in r²SCAN+rVV10 of a compound with moments on an open d shell can be several times too narrow.", "With spin–orbit coupling a gap in r²SCAN+rVV10 is usually too narrow, so it needn't be nearer the real one than the gap without.", "r²SCAN+rVV10 can choose the wrong magnetic order, or give one to a crystal that really has none."], "caution": "The crystal's structure or ground state is in some doubt; see the notes after the results.", "values": {"is_altermagnet": false, "largest_spin_moment_within_a_sphere_μB": 4.33, "best_other_order_less_best_altermagnet_meV_per_magnetic_atom": -4.3}, "structure": {"cell": {"a": 7.538, "b": 13.063, "c": 7.5, "beta": 109.34}, "sites": [["Zn", "4a", 0, 0.0835, 0], ["Zn", "4a", 0.0001, 0.2474, 0.5004], ["Mn", "4a", 0.0005, 0.4164, 0.9994], ["Te", "4a", 0.1189, 0.0822, 0.3727], ["Te", "4a", 0.1285, 0.2463, 0.8737], ["Te", "4a", 0.1296, 0.4122, 0.3808]], "relaxed_in": "r²SCAN+rVV10", "starting_structure": "a calculated one from the Alexandria database"}, "ground_state": {"method": "r²SCAN+rVV10", "program": "dft", "energy_above_hull_meV_per_atom": 17, "magnetic_order": "antiferromagnetic"}, "notes_on_the_results": {"notes": ["In the calculated order, spins are opposed in all of the Mn–Mn pairs at 4.34 Å and in half at 6.15 Å. The real crystal's pattern can be another.", "It isn't an altermagnet, since a translation takes one spin's atoms to the other's, which makes the two spins' bands the same at every k-point. Of the orders that were searched, the best altermagnet lies 4.3 meV per Mn higher. That compares the best order of each sort on the structure and k-points of the search's rougher runs, and so leaves out what each gains by relaxing.", "The remaining notes are on the crystal's structure and ground state.", "The ground state's band edges weren't searched for again with spin–orbit coupling, so its gap with that may be too wide."]}}